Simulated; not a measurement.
{"formula": "C12H22O2", "space_group": "P2_1", "property": "relaxed structure and formation energy", "method": {"name": "r²SCAN+rVV10", "program": "dft", "known_error": "On molecular and organic crystals with hydrogen in our tests, none with a Hubbard U, it put 14 formation energies 0.1 eV per atom below their measured enthalpies, and made volumes 5% too small, on average. Its competing phases and elements may have used any of our builds. Put on one zero, their energies agreed within 0.13 meV per atom in nine of ten, but about one magnetic run in fifty ended in another state."}, "notes": ["The hull is built from a list of measured and predicted phases of these elements, in the same method. Most of those were relaxed by a learned potential and then loosely by DFT, which in a few left the potential's cell as it was.", "The formation energy leaves out zero-point energy, which matters with so much hydrogen.", "The cohesive energy is relative to free atoms, and not to free molecules.", "An organic compound can lie far above the hull and still keep, since its bonds change only over high barriers.", "The groups are judged by their atoms' distances, and leave out bonds to metals.", "A label such as C1 counts that element's sites, in the structure's order.", "The formation energy is relative to graphite, H₂ molecules and O₂ molecules.", "Our list of phases has no other structure of this formula, so none was compared.", "In a crystal of molecules, the gap in r²SCAN+rVV10 was typically 35 to 45% narrower than by G₀W₀ in our tests."], "structure": {"cell": {"a": 6.997, "b": 5.944, "c": 13.518, "beta": 92.75}, "sites": [["C", "2a", 0.006, 0, 0.289], ["C", "2a", 0.105, 0.7825, 0.8286], ["C", "2a", 0.08, 0.1607, 0.2092], ["C", "2a", 0.1714, 0.7102, 0.5133], ["C", "2a", 0.1713, 0.0406, 0.1226], ["C", "2a", 0.2038, 0.5717, 0.6928], ["C", "2a", 0.2201, 0.8094, 0.7372], ["C", "2a", 0.2229, 0.3286, 0.2561], ["C", "2a", 0.2567, 0.5463, 0.587], ["C", "2a", 0.3555, 0.9157, 0.1524], ["C", "2a", 0.3726, 0.3807, 0.5602], ["C", "2a", 0.4285, 0.7649, 0.0713], ["H", "2a", 0.0081, 0.8234, 0.2665], ["H", "2a", 0.0127, 0.7595, 0.1075], ["H", "2a", 0.054, 0.9443, 0.9494], ["H", "2a", 0.0158, 0.7231, 0.5175], ["H", "2a", 0.0961, 0.013, 0.357], ["H", "2a", 0.1547, 0.936, 0.6874], ["H", "2a", 0.183, 0.6673, 0.8795], ["H", "2a", 0.153, 0.4402, 0.3074], ["H", "2a", 0.2028, 0.6625, 0.4379], ["H", "2a", 0.2051, 0.1698, 0.0679], ["H", "2a", 0.2286, 0.8797, 0.5265], ["H", "2a", 0.2978, 0.4611, 0.7378], ["H", "2a", 0.2868, 0.433, 0.2], ["H", "2a", 0.3346, 0.8168, 0.2195], ["H", "2a", 0.337, 0.2406, 0.2983], ["H", "2a", 0.3677, 0.8607, 0.7548], ["H", "2a", 0.3296, 0.6263, 0.0544], ["H", "2a", 0.408, 0.3557, 0.4837], ["H", "2a", 0.4351, 0.2639, 0.6144], ["H", "2a", 0.4637, 1.0423, 0.1725], ["H", "2a", 0.4321, 0.1936, 0.9062], ["H", "2a", 0.4442, 0.859, 0.0027], ["O", "2a", 0.0352, 0.8986, 0.071], ["O", "2a", 0.073, 0.986, 0.8799]], "relaxed_in": "r²SCAN+rVV10", "before_relaxation": {"source": "a measured one from the Crystallography Open Database", "space_group": "P2_1", "cell": {"a": 7.219, "b": 6.141, "c": 13.549, "beta": 92.9}, "sites": [["C", "2a", 0.0109, 0, 0.2904], ["C", "2a", 0.0849, 0.7721, 0.8304], ["C", "2a", 0.0897, 0.1479, 0.2101], ["C", "2a", 0.1741, 0.708, 0.5166], ["C", "2a", 0.1773, 0.0218, 0.1261], ["C", "2a", 0.1928, 0.5731, 0.6965], ["C", "2a", 0.2021, 0.8015, 0.7412], ["C", "2a", 0.2317, 0.3089, 0.2564], ["C", "2a", 0.2537, 0.5492, 0.5913], ["C", "2a", 0.3499, 0.8934, 0.1588], ["C", "2a", 0.3672, 0.3923, 0.5673], ["C", "2a", 0.4305, 0.7587, 0.0766], ["H", "2a", 0.0145, 0.8455, 0.2697], ["H", "2a", 0.022, 0.7755, 0.105], ["H", "2a", 0.028, 0.9445, 0.935], ["H", "2a", 0.0386, 0.7092, 0.5188], ["H", "2a", 0.0852, 0.0157, 0.3535], ["H", "2a", 0.1479, 0.9116, 0.6948], ["H", "2a", 0.1542, 0.6753, 0.8788], ["H", "2a", 0.1686, 0.4117, 0.2987], ["H", "2a", 0.2091, 0.6647, 0.4505], ["H", "2a", 0.2169, 0.1327, 0.0774], ["H", "2a", 0.2226, 0.854, 0.5317], ["H", "2a", 0.2747, 0.4771, 0.7395], ["H", "2a", 0.2909, 0.3889, 0.204], ["H", "2a", 0.3189, 0.7947, 0.2134], ["H", "2a", 0.3262, 0.2287, 0.2962], ["H", "2a", 0.3311, 0.8433, 0.7611], ["H", "2a", 0.3416, 0.6456, 0.0551], ["H", "2a", 0.4012, 0.3771, 0.5008], ["H", "2a", 0.4153, 0.2943, 0.6165], ["H", "2a", 0.4459, 0.9963, 0.185], ["H", "2a", 0.4535, 0.1905, 0.8988], ["H", "2a", 0.4551, 0.8537, 0.0206], ["O", "2a", 0.0423, 0.8869, 0.0753], ["O", "2a", 0.0453, 0.9707, 0.8792]]}}, "values": {"formation_energy_eV_per_atom": -0.234, "energy_above_hull_meV_per_atom": 105, "cohesive_energy_eV_per_atom": 4.39, "band_gap_eV": 5.03, "gap_is_direct": false, "least_direct_gap_eV": 5.18, "density_g_per_cm3": 1.17, "volume_Å3_per_atom": 7.8, "magnetic_order": "none", "covalent_groups_of_non_metals_per_formula_unit": {"C12H22O2": 1}, "dimensions_of_bonding": 0, "is_polar": true, "nearest_neighbours_Å": {"H–O": 0.98, "C–H": 1.09, "C–C": 1.34}, "neighbours": {"C1, C7 and C10": "2 H at 1.09 to 1.10 Å (106 to 108° apart) and 2 C at 1.52 to 1.56 Å (C–C–C 101 to 114°)", "C2 and C5": "1 H at 1.10 Å, 1 O at 1.42 to 1.43 Å and 2 C at 1.52 to 1.55 Å", "C3": "4 C (1 at 1.53, 1 at 1.54 and 2 at 1.55 Å)", "C4, C8 and C12": "3 H at 1.09 to 1.10 Å and 1 C at 1.50 to 1.53 Å", "C6": "1 H at 1.09 Å and 3 C (1 at 1.50, 1 at 1.54 and 1 at 1.56 Å)", "C9": "3 C (1 at 1.34 and 2 at 1.50 Å)", "C11": "2 H at 1.09 Å (117° apart) and 1 C at 1.34 Å", "H1, H4, H5, H6, H7, H8, H9, H10, H11, H12, H13, H14, H15, H16, H17, H18, H19, H20, H21 and H22": "1 C at 1.09 to 1.10 Å", "H2 and H3": "1 O at 0.98 to 0.99 Å, facing 1 O at 1.68 to 1.74 Å (O–H···O 154 to 174°)", "O1 and O2": "1 H at 0.98 to 0.99 Å and 1 C at 1.42 to 1.43 Å"}, "lowest_mixture_of_other_formulas": [{"formula": "CH4", "space_group": "I-43m", "share_of_atoms": 0.625, "formation_energy_eV_per_atom": -0.258, "structure_is_from": "the Materials Project"}, {"formula": "C", "share_of_atoms": 0.208}, {"formula": "H2O", "space_group": "R-3", "share_of_atoms": 0.167, "formation_energy_eV_per_atom": -1.067, "structure_is_from": "the Materials Project"}], "energy_above_that_mixture_meV_per_atom": 105}, "measured": ["Measured at 98 K: a = 7.219 Å, b = 6.141 Å, c = 13.549 Å and β = 92.90° (Jin et al., Journal of the American Chemical Society, 2017; COD 4126328). The relaxed volume is 6.4% smaller. In the measured cell, the relaxed fractional coordinates put every atom but H within 0.21 Å of its measured place, and every H within 0.32 Å. A measured place of H is often rough, above all where it was found with X-rays, which hardly see H and put it too near the atom that it is bonded to."], "notes_on_the_results": {"notes": ["DFT reaches this structure both by itself and after a learned potential has taken the relaxation's first steps. No distortion of lower symmetry was looked for, except any that an order of spins or orbitals brings, so the crystal may be unstable against one.", "Its volume ends 6% smaller than in the measured structure from which it began. The calculation leaves out thermal and zero-point expansion.", "The strongest bonds, judged by their lengths, form separate C₁₂H₂₂O₂ groups, and the shortest contact between those is H–O at 1.68 Å. Between atoms other than H it is O–O at 2.66 Å.", "No moments survive from a start with parallel spins.", "The band gap is indirect, from the zone-boundary point k = (0, 0, 0.5) to a point near k = (0.5, 0.45, −0.47). The least direct gap lies at a point near k = (0.27, 0.4, −0.5). Here k is in the reciprocal axes of the conventional cell."]}, "run_times": {"relaxation_and_ground_state": ["The learned potential PET-MAD, first guess at the structure, which DFT may not use (72 atoms): 47 s on 4 vCPUs (AMD EPYC).", "r²SCAN+rVV10 single point, 2 runs (72 atoms, 18 k-points, spin-polarised): 20 to 21 s each on 16 vCPUs (AMD EPYC).", "r²SCAN+rVV10 relaxation, 3 runs (72 atoms): from 23 s (64 k-points, 2 steps) to 43 s (18 k-points, 14 steps) on 16 vCPUs, summing to 99 s.", "r²SCAN+rVV10 single point with band energies, 3 runs (72 atoms, 18 k-points): from 19 s (bands at 24 k-points) to 29 s (bands at 57 k-points) on 16 vCPUs (AMD EPYC), summing to 71 s.", "Together these used 59 vCPU-minutes."]}}